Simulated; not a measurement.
{"formula": "CsDySiS4", "space_group": "P2_12_12_1", "property": "refractive index and optical absorption", "method": {"name": "r²SCAN+rVV10 by independent particles, moved to HSE06's gap, without excitons, local fields, phonons or spin–orbit coupling", "program": "our DFT code"}, "notes": ["The 4f electrons of Dy are held in the core, so every transition from or to them is missing, and the real crystal can absorb light below these onsets.", "The onsets share the error of HSE06's gap. In our tests on six semiconductors with 4f electrons in the core, HSE06's gap was narrower than the measured one, mostly an edge of absorption, by 0.35 eV on average and by up to 0.6.", "Coordinates of k are in the reciprocal axes of the conventional cell.", "The remaining notes are on the crystal's structure and ground state.", "Dy is calculated as trivalent, with its 4f electrons held in the core, so their moment and levels are left out. Its PAW file is pslibrary's, regenerated with an added f projector that was set by agreement with VASP.", "The gap in r²SCAN+rVV10 is usually too narrow, but the 4f levels that are left out, above all Pr's and Tb's, can really lie inside a wide gap, and make the real one narrower still."], "structure": {"cell": {"a": 6.3, "b": 6.656, "c": 17.561}, "sites": [["Cs", "4a", -0.0009, 0.0102, 0.0313], ["Dy", "4a", 0.2074, 0.5178, 0.7281], ["Si", "4a", 0.21, 0.0201, 0.3332], ["S", "4a", 0.0556, 0.5155, 0.0949], ["S", "4a", 0.0657, 0.7471, 0.8539], ["S", "4a", 0.1036, 0.2458, 0.8449], ["S", "4a", 0.109, 0.0742, 0.22]], "relaxed_in": "r²SCAN+rVV10", "starting_structure": "a measured one from the Crystallography Open Database"}, "values": {"refractive_index_at_long_wavelengths": 2.14, "electronic_permittivity": 4.58, "refractive_index_at_589_nm": 2.21, "refractive_index_at_589_nm_by_polarisation": {"along a": 2.25, "along b": 2.21, "along c": 2.18}, "birefringence_at_long_wavelengths": 0.062, "birefringence_at_589_nm": 0.075, "abbe_number": 22, "onset_of_direct_absorption_at_1_per_μm_eV": 4.18, "onset_above_band_gap_eV": 0.26, "onset_of_direct_absorption_at_10_per_μm_eV": 4.54, "direct_absorption_at_589_nm_per_μm": 0, "efficiency_of_an_ideal_solar_cell_0.5_μm_thick_by_direct_absorption_percent": 0.0}, "ground_state": {"method": "r²SCAN+rVV10", "program": "our DFT code", "energy_above_hull_meV_per_atom": 0, "magnetic_order_without_4f_moments": "none"}, "notes_on_the_results": {"notes": ["Every transition is moved up by 0.67 eV, which makes the least direct gap 3.95 eV, as in HSE06. The band gap in HSE06 is 3.92 eV, and without phonons nothing is absorbed between the two.", "The transition across r²SCAN+rVV10's least direct gap, at a point near k = (0.44, 0, 0), is weak: its Kane energy 2|p|²/m is 0.05 eV, as a mean over polarisations (0.01 along a, 0.13 along b and 0.01 along c). Several states lie at each end, and the Kane energy is summed over those at one end. The first transition at that point whose mean Kane energy is 1 eV or more lies 0.59 eV higher.", "Some polarisation reaches 1 per μm at 3.98 eV, and at 4.23 eV all of them do, a spread of 0.25 eV. By axis, it is first reached at 4.13 eV along a, 3.98 eV along b and 4.23 eV along c. In between, the strongest absorption falls back to 0.91 per μm, at 4.06 eV.", "Up to 11 eV, the mean ε₂, smoothed, has a peak of 7.8 at 7.9 eV.", "The remaining notes are on the crystal's structure and ground state.", "An estimate puts this formula's other structure higher. It rests on a stored DFT result in our DFT code's r²SCAN, shifted by a fit to the scale of our DFT code's r²SCAN+rVV10. Only the shift depends on a structure that a learned potential relaxed."], "on_the_method": {"known_error": "We have no test with 4f electrons held in the core, and in our tests on 54 other crystals with direct gaps over 1.2 eV, it missed the refractive index measured below the gap by 3% on average."}}, "run_times": {"this_property": ["Our DFT code, HSE06 single point with band energies (28 atoms, 8 k-points, bands at 6 k-points): 3.5 min on 32 vCPUs (AMD EPYC).", "Our DFT code, r²SCAN+rVV10 single point with independent-particle optics, 2 runs (28 atoms, 36 k-points): 37 s (1 k-point for the optics, 78 empty bands) and 5.8 min (152 empty bands) on 16 vCPUs (AMD EPYC).", "Together these used 3.6 vCPU-hours."]}}